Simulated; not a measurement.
{"formula": "Ba2ZrO4", "space_group": "I4/mmm", "property": "orbital make-up of the electronic states", "method": {"name": "r²SCAN, with Löwdin's projections of the states", "program": "our DFT code", "known_error": "In our tests on 61 crystals, our DFT code and VASP agreed within 0.05 eV on a centre and 1 point on a share nine times in ten, but another choice of orbitals often changes a share by 10 to 60% of itself, and typically moves a centre by 0.1 eV, or by 0.3 for an early metal's d and 0.7 for a metal's p."}, "notes": ["Our DFT code projects the states on free atoms' orbitals, made orthogonal by Löwdin's method, and our own script averages over energy, so counts and shares are approximate.", "A shell's centre is the mean energy of the middle 80% of its filled states, over all its element's atoms, and its marks are the means around their 10% and 90% points. Its count includes its share of the bonds, so a formally empty shell has one too.", "What a shell has below the lowest energy that is counted, as in the 2s bands of N, O and F, is left out, so its count can be short.", "Energies are from the valence-band top, and states are counted down to −12 eV, or −17 for Ba 5p. A shell may have gaps between its marks, so its centre is a mean and needn't be a level. Weight in a distant band can pull a mark far out, and the centre too.", "The shares of the highest filled and the lowest empty state are means over any states that are degenerate with them. Those within 0.3 eV can differ, since a flatter band nearby can outweigh that state.", "The rest of the states lies in shells that aren't named, such as most elements' outer s, or in no orbital, as between the atoms. Most metals' empty p shells aren't projected on, so their neighbours' counts and shares take in part of that weight.", "The empty d shell of Ba is projected on for the shares, and not for the counts.", "The d shell of Ba is wide enough to take in part of the neighbours' states, so its weight in the filled states can be too high.", "These states are calculated without spin–orbit coupling, which would split Ba 5p.", "The remaining notes are on the crystal's structure and ground state.", "The gap in r²SCAN is typically 20 to 30% too narrow, by our tests."], "values": {"filled_shells": {"Ba 5p": {"electrons_per_atom": 5.9, "centre_eV": -10.73, "lower_mark_eV": -11.0, "upper_mark_eV": -10.1}, "Zr 4d": {"electrons_per_atom": 1.9, "centre_eV": -2.62, "lower_mark_eV": -4.7, "upper_mark_eV": -1.5}, "O 2p": {"electrons_per_atom": 5.2, "centre_eV": -1.43, "lower_mark_eV": -3.1, "upper_mark_eV": -0.3}}, "shares_within_0.3_eV_of_the_valence_band_top_percent": {"O 2p": 92, "Ba 5d": 3, "the rest": 4}, "shares_within_0.3_eV_of_the_conduction_band_bottom_percent": {"Zr 4d": 86, "Ba 5d": 10, "O 2p": 2, "the rest": 1}, "shares_of_the_highest_filled_state_percent": {"O 2p": 93, "Ba 5d": 2, "the rest": 5}, "shares_of_the_lowest_empty_state_percent": {"Zr 4d": 89, "Ba 5d": 10, "the rest": 1}}, "structure": {"cell": {"a": 4.196, "c": 13.475}, "sites": [["Ba", "4e", 0, 0, 0.3526], ["Zr", "2a", 0, 0, 0], ["O", "4c", 0, 0.5, 0], ["O", "4e", 0, 0, 0.1572]], "relaxed_in": "r²SCAN", "starting_structure": "a calculated one from the Materials Project"}, "ground_state": {"method": "r²SCAN", "program": "our DFT code", "energy_above_hull_meV_per_atom": 0, "magnetic_order": "none"}, "notes_on_the_results": {"notes": ["The highest energy at which Ba 5p holds most of the states is −10.37 eV, and the next band begins 6.30 eV above that."]}, "run_times": {"this_property": ["Our DFT code, r²SCAN single point with density of states, 2 runs (7 atoms, 6×6×6 k-mesh, 14×14×14 k-mesh for the density of states): 8 to 13 s each on 16 vCPUs (AMD EPYC).", "Of these, the runs added for the analysis of the shells used 3.5 vCPU-minutes.", "Of these, the runs added for the analysis of the band edges used 2.1 vCPU-minutes."]}}